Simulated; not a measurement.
{"material": "amorphous Hf₅₇Al₄₃ oxynitride with 18% N", "family": "amorphous high-κ oxides", "design": {"base": "Hf", "second": "Al", "second_percent": 43, "third": null, "third_percent": 0, "fourth": null, "fourth_percent": 0, "nitrogen": 18}, "nominal_atomic_percent": {"Al": 16.3, "Hf": 21.61, "N": 11.18, "O": 50.91}, "method": "The learned potential PET-MAD-S 1.6 cooled 6 melts of about 100 atoms (starting temperature 4300 to 4500 K) at 94 to 99 K/ps, with its pressure corrected to DFT's, to 45% of their starting temperature, and then to 300 K in a few ps. r²SCAN+rVV10 then relaxed each glass's atoms and volume at 0 K. Springs kept the hot anions from pairing. So fast a quench leaves more disorder than a real glass has, and the composition may really crystallise or unmix. VASP then calculated the cells in r²SCAN+rVV10 at one k-point, without spin. A cell counts as relaxed if no force is over 0.15 eV/Å. A learned potential proposes how the ions follow a strain or a field, and directions in which it slides are pinned. That can leave one cell's modulus a fifth too high. The moduli are Voigt's averages, an upper bound. Neighbours are counted within 1.32 times the cation's usual distance to its three nearest anions, and their means are over the cations. The mean bond length averages each kind of bond's median. The formation energy is from the elements' crystals and molecules, whose runs had their own cutoff and k-meshes, with no correction. The electrons' responses are plain r²SCAN's. The spectrum is of independent electrons on a finer mesh, with the empty bands raised by HSE06's shift. Tauc's line is fitted where α is 30,000 to 200,000 per cm, and no gap is given where it ends well below the cells' lowest transitions. The index is at 633 nm, from ε∞ in a finite field, with that spectrum's dispersion.", "check_against_measurements": {"summary": "Against measurements on dense films and bulk glasses of oxides and oxynitrides, this method's mean error, and its root-mean-square error in a change, were: density 1% low and 5% (45 cases); Young's modulus 18% low and 21% (29 cases); index 1% high and 3% (34 cases); dielectric constant κ 3% low and 37% (76 cases); Tauc gap 13% low and 23% (31 cases, and 1 with no value). Over amorphous materials of all sorts, they were 1% high and 2% for 50 bond lengths, and 1% high and 13% for 53 coordination numbers. No formation energy or thermal conductivity was compared.", "properties": {"density": {"bar": "met", "least_change_taken_as_resolved": "12%"}, "Young's modulus": {"bar": "missed, with an error in a change of 21% (23% among films), against a bar of 11% and 64% for predicting no change", "least_change_taken_as_resolved": "26%"}, "refractive index": {"bar": "missed, with an error in a change of 4.1% among films, against a bar of 3.5% and 19% for predicting no change", "least_change_taken_as_resolved": "7%"}, "dielectric constant κ": {"bar": "missed, with an error in a change of 37% (45% among films), against a bar of 15% and 90% for predicting no change", "least_change_taken_as_resolved": "57%"}, "Tauc gap": {"bar": "missed, with an error in a change of 23%, against a bar of 9% and 39% for predicting no change", "least_change_taken_as_resolved": "26%"}, "mean bond length": {"bar": "missed, with an error in a change of 2.7% among films, against a bar of 2% and 22% for predicting no change", "least_change_taken_as_resolved": "4%"}, "mean coordination number": {"bar": "missed, with an error in a change of 13% (15% among films), against a bar of 10% and 69% for predicting no change", "least_change_taken_as_resolved": "17%"}}}, "density_g_per_cm3": {"mean": 7.362, "standard_error": 0.084, "cells": 6}, "youngs_modulus_gpa": {"mean": 157.643, "standard_error": 5.537, "cells": 6}, "refractive_index": {"mean": 2.061, "standard_error": 0.018, "cells": 4}, "static_dielectric_constant": {"mean": 15.863, "standard_error": 0.637, "cells": 4}, "tauc_gap_ev": {"mean": 4.34, "standard_error": 0.093, "cells": 4}, "mean_coordination": {"mean": 5.401, "standard_error": 0.036, "cells": 6}, "mean_bond_length_angstrom": {"mean": 2.011, "standard_error": 0.003, "cells": 6}, "formation_energy_ev_per_atom": {"mean": -3.13, "standard_error": 0.008, "cells": 6}, "reuss_lower_bound_on_youngs_modulus_gpa": 146.972, "neighbours": {"Al": {"N": {"number": 0.691, "median_distance_angstrom": 1.879}, "O": {"number": 3.794, "median_distance_angstrom": 1.807}}, "Hf": {"N": {"number": 1.431, "median_distance_angstrom": 2.12}, "O": {"number": 4.654, "median_distance_angstrom": 2.116}}, "N": {"Al": {"number": 1.0, "median_distance_angstrom": 1.879}, "Hf": {"number": 2.776, "median_distance_angstrom": 2.12}}, "O": {"Al": {"number": 1.207, "median_distance_angstrom": 1.807}, "Hf": {"number": 1.984, "median_distance_angstrom": 2.116}}}, "spectrum": {"note": "Near and below the gap it includes the defect states that so fast a quench leaves.", "photon_energy_ev": [3.3, 3.8, 4.3, 4.8, 5.3, 5.8, 6.3, 6.8, 7.3], "epsilon_2": [0.0, 0.0, 0.028, 0.263, 0.872, 1.732, 2.514, 3.231, 3.919]}, "notes_on_the_results": {"remarks": ["HSE06's highest filled and lowest empty levels at Γ, which may be a defect's, lie 3.97, 4.07, 4.34, 4.44 eV apart in the cells. It puts the six levels on each side of the gap 0.91 eV further apart, on average, than r²SCAN does.", "Tauc's line is fitted to the cells' mean r²SCAN spectrum of independent electrons, raised by that much, where α is 30,000 to 200,000 cm⁻¹. α first reaches 10,000 cm⁻¹ at 4.50 eV and 100,000 cm⁻¹ at 5.35 eV.", "The cells' own indices are 2.055, 2.026, 2.051, 2.111, and those cells' mean density is 7.373 g/cm³."]}, "run_times": ["melt and quench on the learned potential PET-MAD-S 1.6 (with VASP's single points, to correct its pressure), 6 runs (98 to 103 atoms): 3,430 to 7,391 s each on 4 vCPUs (AMD EPYC, Intel Xeon).", "r²SCAN+rVV10 relaxation in VASP, 6 runs (98 to 103 atoms): 255 to 1,037 s each on 16 vCPUs (AMD EPYC, Intel Xeon).", "r²SCAN response to a field in VASP, 4 runs (98 to 103 atoms): 692 to 3,019 s each on 16 vCPUs (AMD EPYC, Intel Xeon).", "r²SCAN+rVV10 force constants in VASP, 4 runs (98 to 103 atoms): 470 to 825 s each on 16 vCPUs (AMD EPYC, Intel Xeon).", "r²SCAN+rVV10 elastic constants in VASP, 6 runs (98 to 103 atoms): 721 to 1,554 s each on 16 vCPUs (AMD EPYC, Intel Xeon).", "HSE06 levels in VASP, 4 runs (98 to 103 atoms): 215 to 262 s each on 16 vCPUs (AMD EPYC).", "r²SCAN optical spectrum in VASP, 4 runs (98 to 103 atoms): 708 to 855 s each on 16 vCPUs (AMD EPYC)."]}